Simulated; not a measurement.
{"series": "Guests making the same hops into vacancies of amorphous Ni₅₅W₄₅, in which only the guest changes", "guest": "Ta", "host": "amorphous Ni₅₅W₄₅", "what": "One Ta atom on a site of Ni or W, hopping into a vacancy of that site's element beside it. A real glass needn't diffuse by vacancies, which can close up, above all when it's warm.", "method": "Plane-wave PAW DFT in our DFT code, in neutral cells at the host's own lattice, with a Gaussian smearing of 0.1 eV and no vibrational terms. r²SCAN relaxed the atoms to about 0.025 eV/Å, and ran climbing-image elastic bands to 0.06, at the one k-point (¼, ¼, ¼) and without the program's default test that a top has only one unstable direction. Its energies are single points with a search for lower electronic states, on a shifted 2×2×2 mesh, with a smooth cutoff centred on 510 eV, and are extrapolated to no smearing. PBEsol and RPBE have the same structures, scaled to the host's volume in that functional, with no relaxation or search of their own, so a very low barrier can come out negative. They start from r²SCAN's state, or for a foreign guest from V to Ni afresh, with a moment on it.", "search": "The learned potential PET-MAD-S 1.6 tried 24 random vacancies, each with up to three of its nearest like atoms. 18 stayed open at both ends of a hop with a barrier, and each took its easiest such hop. r²SCAN ran 12 of them for the host's own atom, and these are among those that it confirmed. So they aren't a fair sample of all its sites, and probably favour that atom over a guest. A guest starts from that atom's band. The potential also relaxed three bowed paths for it, and r²SCAN ran the lowest that went another way, if that was about as low. Other neighbours' hops, and the vacancy's way back round the guest, weren't tried.", "definitions": "The substitution energy is that of exchanging a host atom for the guest, with both elements as reservoirs. It and the binding count from any lower state to which the host relaxed once its atom was put back (host_settled_by_eV). A vacancy's formation energy is against its own element too. The binding is positive where the guest makes the vacancy cheaper to form. The barrier is the path's top over its start. The activation over the host's own atom is the guest's barrier, less that atom's on the same hop and less the binding. An element's reference is its crystal, relaxed in each functional: body-centred cubic Ta; face-centred cubic Ni (μB an atom: 0.7 in r²SCAN, 0.6 in PBEsol, 0.7 in RPBE); body-centred cubic W. A rate is (kT/h) exp(−barrier/kT), with that prefactor assumed, for a guest that is already at the start. It ignores the hop back, and so is no rate of diffusion. Neighbours lie within 0.45 Å of the sum of the two covalent radii. Charges and volumes are Bader's, and are null where the program warned of unstable basins at or beside the guest, and for Be, whose charges proved erratic. Moments are Hirshfeld's, and in a host that is otherwise no magnet a small one on the cell alone may be an artefact. atoms_near lists those within 3.6 Å of the guest, by their x, y and z from it in Å. band is at the one k-point, and gives each image's distance of the guest from its start in Å, and its energy in eV. Of the other bands, an unfinished one was usually stopped as too high, so its top is no saddle, and one to no well ends under 0.05 eV below its top. band's_warnings are the program's own codes. estimated_change_at_a_relaxed_volume_eV comes from the pressures and the bulk modulus, and isn't included in any value.", "lab_check": "This missed its check. In 14 cases in glasses of metals alone, changes between guests in the main method's mean activation over the host's own atom were set against those in measured activation energies of diffusion (Hahn et al., 1987; Dörner and Mehrer, 1991; Sharma et al., 1994; Faupel et al., 2003). They were off by a mean of 0.28 eV, or 99% of their measured size, and 3 of the 6 over 0.3 eV had the right sign. No barrier, binding, substitution energy or vacancy's energy was checked by itself.", "known_errors": "Sites differ, and one guest's barriers in one host scatter by a median 60% of their mean. A missed path leaves a barrier too high. Twice as many bowed paths from another seed moved 48 barriers by a mean of 0.000 eV (0.0% of their mean size). Going from the one k-point to the mesh moved 1309 barriers of voids and vacancies by a mean of 0.05 eV (5% of their mean size), and a 3×3×3 mesh then moved 16 voids' barriers by a mean of 0.02 eV (1% of their mean size). VASP's r²SCAN, on the same structures, differed from 23 barriers by a mean of 0.005 eV (0.5% of their mean size). The test of a top's order left 13 voids' barriers unchanged, 12 of them in metallic glasses. Three more, in trial cells of nitrides, gave no comparison, as the repeat found a lower start. No larger cell was tried.", "the_host": {"cells": "3 periodic cells with no surface, chosen from four or five for a low energy and no strong Bragg peak, though so small a cell can be partly ordered or demixed. Learned potentials quenched them from the melt (NEP89, under 1 GPa, at about 2 and 30 K/ps; PET-MAD-S 1.6 at about 60 K/ps). The learned PET-MAD-S 1.6 annealed each briefly and kept whichever of 520 or more local disturbances, swaps of unlike atoms among them, lowered it, and r²SCAN relaxed it to about zero stress. Such a glass can still settle further, and a deposited film can be more porous, less pure or crystalline.", "atoms_in_a_cell": {"Ni": 55, "W": 45}, "in_r²SCAN_without_spin": {"density_g_cm3": 14.75, "one_cell's_rough_bulk_modulus_GPa": 280, "states_at_the_Fermi_level_per_eV_and_atom": 0.85, "mean_Bader_charges_e": {"Ni": -0.38, "W": 0.46}}}, "over_the_hops": {"on_Ni_sites": {"substitution_energy_eV": {"count": 3, "mean": {"r²SCAN": 0.29, "PBEsol": 0.4, "RPBE": 0.31}, "r²SCAN's_range": [-0.34, 0.72], "r²SCAN's_standard_error": 0.32, "methods'_agreement_beyond_0.05_eV": {"on_each_member's_sign": {"agree": 3, "disagree": 0}, "on_each_pair's_order": {"agree": 3, "disagree": 0}}}, "binding_to_the_vacancy_eV": {"count": 2, "mean": {"r²SCAN": 0.11, "PBEsol": 0.11, "RPBE": 0.16}, "r²SCAN's_range": [-0.41, 0.63], "r²SCAN's_standard_error": 0.52, "methods'_agreement_beyond_0.05_eV": {"on_each_member's_sign": {"agree": 2, "disagree": 0}, "on_each_pair's_order": {"agree": 1, "disagree": 0}}}, "barrier_eV": {"count": 1, "mean": {"r²SCAN": 0.13, "PBEsol": 0.09, "RPBE": 0.11}, "methods'_agreement_beyond_0.05_eV": {"on_each_member's_sign": {"agree": 1, "disagree": 0}}}, "activation_over_the_host's_own_atom_eV": {"count": 1, "mean": {"r²SCAN": -0.8, "PBEsol": -0.79, "RPBE": -0.81}, "methods'_agreement_beyond_0.05_eV": {"on_each_member's_sign": {"agree": 1, "disagree": 0}}}}, "on_W_sites": {"substitution_energy_eV": {"count": 1, "mean": {"r²SCAN": -0.62, "PBEsol": -0.56, "RPBE": -0.57}, "methods'_agreement_beyond_0.05_eV": {"on_each_member's_sign": {"agree": 1, "disagree": 0}}}, "binding_to_the_vacancy_eV": {"count": 1, "mean": {"r²SCAN": 0.12, "PBEsol": 0.08, "RPBE": 0.08}, "methods'_agreement_beyond_0.05_eV": {"on_each_member's_sign": {"agree": 1, "disagree": 0}}}, "barrier_eV": {"count": 1, "mean": {"r²SCAN": 0.65, "PBEsol": 0.63, "RPBE": 0.61}, "methods'_agreement_beyond_0.05_eV": {"on_each_member's_sign": {"agree": 1, "disagree": 0}}}, "activation_over_the_host's_own_atom_eV": {"count": 1, "mean": {"r²SCAN": -0.43, "PBEsol": -0.37, "RPBE": -0.38}, "methods'_agreement_beyond_0.05_eV": {"on_each_member's_sign": {"agree": 1, "disagree": 0}}}}}, "hops": [{"hop": 1, "cell": 2, "between_sites_of": "Ni", "barrier_eV": {"r²SCAN": 0.13, "PBEsol": 0.09, "RPBE": 0.11}, "end_over_start_eV": {"r²SCAN": -0.7, "PBEsol": -0.76, "RPBE": -0.61}, "substitution_energy_eV": {"r²SCAN": 0.5, "PBEsol": 0.64, "RPBE": 0.55}, "binding_to_the_vacancy_eV": {"r²SCAN": 0.63, "PBEsol": 0.64, "RPBE": 0.68}, "activation_over_the_host's_own_atom_eV": {"r²SCAN": -0.8, "PBEsol": -0.79, "RPBE": -0.81}, "barrier_of_the_host's_own_atom_eV": {"r²SCAN": 0.3, "PBEsol": 0.24, "RPBE": 0.23}, "vacancy's_formation_energy_with_no_guest_eV": {"r²SCAN": 2.0, "PBEsol": 2.16, "RPBE": 1.98}, "log10_of_the_hop's_rate_per_s": {"100 °C": {"r²SCAN": 11.1, "PBEsol": 11.7, "RPBE": 11.5, "spread": 0.6}, "400 °C": {"r²SCAN": 12.1, "PBEsol": 12.5, "RPBE": 12.4, "spread": 0.4}}, "in_r²SCAN": {"with_no_vacancy": {"distance_from_the_site_Å": 0.5, "neighbours": {"Ni": {"count": 6, "shortest_Å": 2.44, "mean_Å": 2.65}, "W": {"count": 9, "shortest_Å": 2.7, "mean_Å": 3.04}}, "charge_e": 1.07, "volume_Å³": 13.3, "moment_μB": 0.0}, "at_the_start": {"neighbours": {"Ni": {"count": 5, "shortest_Å": 2.47, "mean_Å": 2.67}, "W": {"count": 9, "shortest_Å": 2.73, "mean_Å": 3.08}}, "charge_e": 1.17, "volume_Å³": 14.6, "moment_μB": 0.0, "atoms_near": "Ni 0.89 -2.30 -0.20; Ni -2.45 -0.41 -0.30; Ni 1.20 -0.93 -2.06; W 0.29 2.72 0.04; Ni 2.15 1.27 -1.18; W 2.10 1.14 1.39; W -2.04 1.81 1.20; W -1.21 -1.20 -2.51; Ni 0.02 1.60 2.58; W -1.48 -2.71 -0.23; W -1.86 1.84 -1.74; W 2.00 -1.61 1.93; W 0.38 1.39 -2.98; W 3.35 -0.91 -0.39"}, "at_the_top": {"neighbours": {"Ni": {"count": 5, "shortest_Å": 2.48, "mean_Å": 2.78}, "W": {"count": 11, "shortest_Å": 2.78, "mean_Å": 3.22}}, "charge_e": 1.19, "volume_Å³": 15.0, "moment_μB": 0.0, "atoms_near": "Ni -2.32 -0.14 -0.86; Ni 1.11 -2.05 -0.83; W 2.24 1.39 0.87; Ni 1.28 -0.44 -2.46; Ni 0.19 1.90 2.11; W -1.85 2.10 0.64; W -1.32 -2.48 -0.80; W 2.24 -1.35 1.39; W 0.45 2.92 -0.46; W -0.13 -0.74 3.18; Ni 2.33 1.60 -1.68; W -1.04 -0.91 -2.99; Ni -1.98 -2.01 1.90; W -1.66 2.12 -2.27; W 0.30 -3.14 1.58"}, "moving_most_across_the_top": "the guest", "at_the_end": {"neighbours": {"Ni": {"count": 6, "shortest_Å": 2.46, "mean_Å": 2.72}, "W": {"count": 9, "shortest_Å": 2.78, "mean_Å": 3.08}}, "charge_e": 1.18, "volume_Å³": 14.1, "moment_μB": 0.0}, "jump_Å": 1.26, "neighbours_left_behind": 4, "other_atoms_that_moved_over_1_Å": ["Ni 1.1"], "band": [[0.0, 0.0], [0.4, 0.1], [0.6, 0.14], [1.0, 0.08], [1.1, -0.05], [1.2, -0.28], [1.2, -0.57], [1.3, -0.65]], "moved_with_spin": false, "rise_in_the_cell's_pressure_from_start_to_top_GPa": -0.18, "estimated_change_at_a_relaxed_volume_eV": {"barrier": 0.0}}}, {"hop": 2, "cell": 2, "between_sites_of": "W", "barrier_eV": {"r²SCAN": 0.65, "PBEsol": 0.63, "RPBE": 0.61}, "end_over_start_eV": {"r²SCAN": 0.38, "PBEsol": 0.36, "RPBE": 0.37}, "substitution_energy_eV": {"r²SCAN": -0.62, "PBEsol": -0.56, "RPBE": -0.57}, "binding_to_the_vacancy_eV": {"r²SCAN": 0.12, "PBEsol": 0.08, "RPBE": 0.08}, "activation_over_the_host's_own_atom_eV": {"r²SCAN": -0.43, "PBEsol": -0.37, "RPBE": -0.38}, "barrier_of_the_host's_own_atom_eV": {"r²SCAN": 0.96, "PBEsol": 0.93, "RPBE": 0.91}, "vacancy's_formation_energy_with_no_guest_eV": {"r²SCAN": 1.84, "PBEsol": 1.93, "RPBE": 1.64}, "log10_of_the_hop's_rate_per_s": {"100 °C": {"r²SCAN": 4.1, "PBEsol": 4.4, "RPBE": 4.6, "spread": 0.5}, "400 °C": {"r²SCAN": 8.3, "PBEsol": 8.4, "RPBE": 8.6, "spread": 0.3}}, "in_r²SCAN": {"with_no_vacancy": {"distance_from_the_site_Å": 0.1, "neighbours": {"Ni": {"count": 6, "shortest_Å": 2.52, "mean_Å": 2.85}, "W": {"count": 9, "shortest_Å": 2.71, "mean_Å": 2.97}}, "charge_e": 1.03, "volume_Å³": 14.1, "moment_μB": 0.0}, "at_the_start": {"neighbours": {"Ni": {"count": 6, "shortest_Å": 2.57, "mean_Å": 2.8}, "W": {"count": 8, "shortest_Å": 2.73, "mean_Å": 3.03}}, "charge_e": 1.06, "volume_Å³": 15.0, "moment_μB": 0.0, "atoms_near": "Ni -1.60 -2.01 -0.10; Ni 0.78 1.57 -1.95; W 2.54 0.96 0.33; Ni 0.55 2.70 0.26; W 0.18 1.15 2.51; W 0.31 -1.90 -2.00; Ni 1.68 -1.17 1.98; Ni -1.48 0.88 -2.30; W -2.20 -0.03 1.90; Ni 2.43 -0.31 -1.90; W -3.07 0.02 -0.53; W -0.55 -1.96 2.52; W 0.61 -3.20 0.38; W 2.76 -1.96 -0.17"}, "at_the_top": {"neighbours": {"Ni": {"count": 8, "shortest_Å": 2.47, "mean_Å": 2.91}, "W": {"count": 7, "shortest_Å": 2.75, "mean_Å": 3.1}}, "charge_e": 1.12, "volume_Å³": 15.2, "moment_μB": 0.0, "atoms_near": "Ni 1.51 1.93 0.25; Ni 1.57 0.51 -1.85; Ni -0.79 -0.08 -2.46; W 1.00 0.06 2.56; W -2.52 -1.04 -0.55; W -1.61 -1.07 2.00; Ni -0.69 -2.69 -0.08; Ni -2.43 1.31 -1.24; W 3.00 -0.14 0.42; W -0.09 2.39 -2.09; Ni -2.85 1.03 1.11; Ni -1.38 3.04 0.05; Ni -1.21 1.25 2.88; W 1.06 -2.62 -1.92"}, "moving_most_across_the_top": "the guest", "at_the_end": {"neighbours": {"Ni": {"count": 9, "shortest_Å": 2.42, "mean_Å": 2.8}, "W": {"count": 5, "shortest_Å": 2.78, "mean_Å": 2.93}}, "charge_e": 1.18, "volume_Å³": 14.5, "moment_μB": 0.0}, "jump_Å": 1.96, "neighbours_left_behind": 6, "other_atoms_that_moved_over_1_Å": [], "band": [[0.0, 0.0], [0.2, 0.06], [0.5, 0.3], [0.8, 0.57], [1.2, 0.68], [1.7, 0.57], [2.0, 0.49]], "moved_with_spin": false, "rise_in_the_cell's_pressure_from_start_to_top_GPa": 0.12, "estimated_change_at_a_relaxed_volume_eV": {"barrier": 0.0}}}, {"hop": 3, "cell": 3, "between_sites_of": "Ni", "no_barrier": "From both sites the guest relaxed to within 1 Å of one place, so it makes no hop between them.", "substitution_energy_eV": {"r²SCAN": -0.34, "PBEsol": -0.26, "RPBE": -0.28}, "binding_to_the_vacancy_eV": {"r²SCAN": -0.41, "PBEsol": -0.42, "RPBE": -0.35}, "barrier_of_the_host's_own_atom_eV": {"r²SCAN": 1.86, "PBEsol": 1.93, "RPBE": 1.76}, "vacancy's_formation_energy_with_no_guest_eV": {"r²SCAN": 0.44, "PBEsol": 0.55, "RPBE": 0.38}, "in_r²SCAN": {"with_no_vacancy": {"distance_from_the_site_Å": 0.1, "neighbours": {"Ni": {"count": 7, "shortest_Å": 2.47, "mean_Å": 2.64}, "W": {"count": 7, "shortest_Å": 2.73, "mean_Å": 2.92}}, "charge_e": 1.09, "volume_Å³": 13.2, "moment_μB": 0.0}, "at_the_start": {"neighbours": {"Ni": {"count": 6, "shortest_Å": 2.53, "mean_Å": 2.71}, "W": {"count": 7, "shortest_Å": 2.6, "mean_Å": 2.84}}, "charge_e": 0.95, "volume_Å³": 13.7, "moment_μB": 0.0, "atoms_near": "Ni -1.92 0.79 -1.45; Ni 2.33 0.43 -1.00; Ni 1.19 -1.60 -1.64; W 1.77 1.16 1.52; Ni 0.30 0.57 -2.55; W -2.29 -1.50 0.21; W 0.51 -2.68 0.56; W -2.40 0.81 1.31; Ni -0.52 2.71 0.78; W -0.38 -1.23 2.58; W 0.78 2.51 -1.22; Ni -0.45 1.31 2.72; W -1.22 -1.80 -2.19; Ni 2.97 -1.76 0.47"}}}, {"hop": 4, "cell": 3, "between_sites_of": "Ni", "no_barrier": "From both sites the guest relaxed to within 1 Å of one place, so it makes no hop between them.", "no_binding": "The guest's places with and without the vacancy are 2.3 Å apart, so the difference between two sites would count as binding.", "doubts": ["At the start, the guest lies over 1 Å from its place in the hop of the host's own atom."], "substitution_energy_eV": {"r²SCAN": 0.72, "PBEsol": 0.82, "RPBE": 0.67}, "barrier_of_the_host's_own_atom_eV": {"r²SCAN": 0.22, "PBEsol": 0.19, "RPBE": 0.18}, "vacancy's_formation_energy_with_no_guest_eV": {"r²SCAN": 1.72, "PBEsol": 1.87, "RPBE": 1.65}, "host_settled_by_eV": {"r²SCAN": 0.02}, "in_r²SCAN": {"with_no_vacancy": {"distance_from_the_site_Å": 0.3, "neighbours": {"Ni": {"count": 7, "shortest_Å": 2.37, "mean_Å": 2.61}, "W": {"count": 6, "shortest_Å": 2.59, "mean_Å": 2.89}}, "charge_e": 0.87, "volume_Å³": 13.2, "moment_μB": 0.0}, "at_the_start": {"neighbours": {"Ni": {"count": 5, "shortest_Å": 2.38, "mean_Å": 2.63}, "W": {"count": 9, "shortest_Å": 2.64, "mean_Å": 3.03}}, "charge_e": 0.93, "volume_Å³": 13.9, "moment_μB": 0.0, "atoms_near": "Ni -1.45 1.86 0.33; Ni -0.13 -2.39 0.93; Ni -0.69 -2.11 -1.41; W 1.89 -1.75 -0.56; Ni 1.37 -1.07 2.09; W 0.73 -0.39 -2.63; W 1.08 2.48 -0.58; W -1.48 -0.31 2.35; Ni 2.56 0.64 1.02; W 0.64 1.60 2.25; W -2.09 0.04 -2.06; W 3.09 0.67 -1.48; W -2.42 -2.49 0.46; W -0.96 2.42 -2.42"}}}], "run_times": ["r²SCAN relaxations and elastic bands in our DFT code, for a hop into a vacancy, 4 runs (99 atoms): 25 to 39 s each on one H200.", "searches for lower electronic states, and single points in r²SCAN, PBEsol and RPBE, in our DFT code, 6 runs (99 to 100 atoms): 46 to 142 s each on one H200.", "a search for paths on the learned potential PET-MAD-S 1.6, 4 runs (99 atoms): 60 to 635 s each on 4 vCPUs (AMD EPYC, Intel Xeon).", "r²SCAN relaxations and elastic bands in our DFT code, for a hop into a vacancy, 4 runs (99 atoms): 19 to 36 s each on one H100.", "searches for lower electronic states, and single points in r²SCAN, PBEsol and RPBE, in our DFT code, 10 runs (99 to 100 atoms): 38 to 132 s each on one H100.", "r²SCAN relaxations in our DFT code, of a guest on the host's site, 4 runs (100 atoms): 163 to 228 s each on 8 vCPUs (AMD EPYC 9755).", "r²SCAN relaxation of an element's crystal in our DFT code, 3 runs (1 atoms): 7 to 11 s each on 8 vCPUs (AMD EPYC).", "PBEsol relaxation of an element's crystal in our DFT code, 3 runs (1 atoms): 7 to 8 s each on 8 vCPUs (AMD EPYC).", "RPBE relaxation of an element's crystal in our DFT code, 3 runs (1 atoms): 8 to 9 s each on 8 vCPUs (AMD EPYC)."]}